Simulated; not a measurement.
{"formula": "Cs2UF8", "space_group": "Imm2", "property": "refractive index and optical absorption", "method": {"name": "r²SCAN with spin–orbit coupling, by independent particles, with the shift that would give HSE06's gap without the coupling, and without excitons, local fields or phonons", "program": "dft", "known_error": "In our tests it missed 15 measured gaps of compounds of Tl, Pb or Bi by 0.4 eV on average, mostly too low, and eight refractive indices were 4% too high."}, "notes": ["Each transition is smeared by 0.1 eV, which limits how well an onset is placed.", "The remaining notes are on the crystal's structure and ground state.", "In our tests against measurement, r²SCAN bound uranium's fluorides and chlorides too strongly, by 0.06 to 0.24 eV per atom, and most at its highest valences.", "Where empty 5f levels set the gap, that in r²SCAN can be far narrower than a hybrid functional's, and we haven't tested it against measurement.", "With spin–orbit coupling a gap in r²SCAN is usually too narrow, so it needn't be nearer the real one than the gap without."], "caution": "Some of these results are doubtful; see the notes after them.", "values": {"refractive_index_at_long_wavelengths": 1.61, "electronic_permittivity": 2.58, "refractive_index_at_589_nm": 1.64, "refractive_index_at_589_nm_by_polarisation": {"along a": 1.64, "along b": 1.66, "along c": 1.61}, "birefringence_at_long_wavelengths": 0.045, "birefringence_at_589_nm": 0.05, "abbe_number": 25, "onset_of_direct_absorption_at_1_per_μm_eV": 4.11, "onset_above_band_gap_eV": 0.01, "onset_of_direct_absorption_at_10_per_μm_eV": 4.5, "direct_absorption_at_589_nm_per_μm": 0, "efficiency_of_an_ideal_solar_cell_0.5_μm_thick_by_direct_absorption_percent": 0.0}, "structure": {"cell": {"a": 6.333, "b": 13.116, "c": 5.295}, "sites": [["Cs", "4d", 0, 0.3173, 0], ["U", "2a", 0, 0, 0.1441], ["F", "4c", 0.2655, 0, 0.3812], ["F", "4d", 0, 0.1414, 0.3572], ["F", "8e", 0.202, 0.0975, 0.9343]], "relaxed_in": "r²SCAN", "starting_structure": "a guess, made by putting other elements into another crystal's structure, and relaxing or resizing it with learned potentials"}, "ground_state": {"method": "r²SCAN", "program": "dft", "energy_above_hull_meV_per_atom": 0, "magnetic_order": "none"}, "notes_on_the_results": {"notes": ["Every transition is moved up by 1.37 eV, which without the coupling would make the least direct gap 4.65 eV, as in HSE06. The coupling narrows r²SCAN's least direct gap by 0.54 eV, to 2.74 eV, which the shift makes 4.11 eV. It narrows r²SCAN's band gap by 0.53 eV, and the same change turns the 4.63 eV in HSE06 into 4.10 eV.", "The polarisations' onsets lie close together: their spread, from where one reaches 1 per μm to where all do, is 0.02 eV.", "Up to 11 eV, the mean ε₂, smoothed by 0.1 eV, has peaks of 1.8 at 5.9 eV, 1.7 at 7.1 eV and 1.1 at 8.3 eV.", "Without the coupling, by the same functional and shift, absorption would reach 1 per μm at 4.65 eV, which is 0.02 eV above its band gap of 4.63 eV; the spread between polarisations would be 0.13 eV; the index at 589 nm would be 1.65; the Abbe number would be 25.3; a film's efficiency would be 0.0%.", "With an empty 5f shell, the real absorption can begin far under HSE06's gap. UO₃'s begins about 1 eV under it (Wei et al., Chem. Sci. 16, 6744, 2025), and uranyl salts absorb from 2.5 eV (Skrodzki et al., Sci. Rep. 8, 11629, 2018), though our HSE06 gives UO₂F₂ a gap of 5.0 eV. r²SCAN misplaces the f levels of uranium, so the transitions from or to them are unreliable.", "The remaining notes are on the crystal's structure and ground state.", "The crystal's relaxation moved far from the starting structure."]}, "run_times": {"this_property": ["r²SCAN single point (11 atoms, 48 k-points): 13 s on 4 vCPUs (Intel Xeon).", "HSE06 single point with band energies (11 atoms, 32 k-points, bands at 4 k-points): 83 s on 16 vCPUs (Intel Xeon).", "r²SCAN+SOC single point with band energies (11 atoms, 48 k-points, with a search for the band edges over many further k-points): 16 s on 16 vCPUs (Intel Xeon).", "r²SCAN+SOC single point with independent-particle optics (11 atoms, 64 k-points, 4,096-point k-mesh for the optics, 110 empty bands): 25 min on 32 vCPUs (Intel Xeon).", "r²SCAN single point with independent-particle optics (11 atoms, 64 k-points, 4,096-point k-mesh for the optics, 99 bands): 3.3 min on 16 vCPUs (Intel Xeon).", "r²SCAN single point with independent-particle optics (11 atoms, 96 k-points, 48-point k-mesh for the optics, 99 bands, k·p interpolation between the k-points): 1.7 min on 4 vCPUs (Intel Xeon).", "Together these used 15 vCPU-hours."]}}